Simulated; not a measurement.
{"formula": "PbTi2O6", "space_group": "C2/m", "property": "point defect", "of": {"defect": "F on O's site", "site": ["O", "4i", 0.3484, 0, 0.8946]}, "method": {"name": "HSE06 supercell at one k-point, with the atoms held where r²SCAN left them after a search in PBEsol, and corrected for its size", "program": "VASP 6.6.1, with our DFT code for the band gap and the permittivities, and pydefect 0.10.1 for the correction"}, "notes": ["Charges from +1 to −1 were calculated, in a supercell of 72 atoms whose images lie 9.8 Å apart. There, at one mean-value k-point, away from Γ, VASP relaxed twelve defect structures with PBEsol, and then, with r²SCAN, the best at each charge that the defect held. A relaxation stops, often at its first step in the second functional, once it is predicted to gain under 4 meV more in the first or 8 meV in the second, and that gain is counted. One that runs out of steps may have up to 50 meV left. The size correction (after Kumagai and Oba) uses a static permittivity of 19 to 50 by axis. Of three sites it is on the one that is lowest at a charge of +1, by 0.20 and 0.33 eV in PBEsol. Its other charges were started only there, and on another site its levels may differ.", "Only the nearest neighbours are listed, so longer bonds may be left out.", "A shallow level's depth isn't the hybrid's own, since the model takes its mass and permittivity from the study in r²SCAN.", "The remaining notes are on the crystal's structure and ground state.", "The gap in r²SCAN is typically 20 to 30% too narrow, by our tests."], "caution": "Some of these results are doubtful; see the notes after them.", "values": {"host_band_gap_eV": 2.22, "stable_charges": [1, 0], "transition_levels": [{"charges": "+1/0", "above_valence_band_eV": 2.22, "below_conduction_band_eV": 0.0, "kind": "shallow donor"}]}, "structure": {"cell": {"a": 9.827, "b": 3.657, "c": 6.711, "beta": 115.84}, "sites": [["Pb", "2a", 0, 0, 0], ["Ti", "4i", 0.177, 0, 0.6155], ["O", "4i", 0.0156, 0, 0.6932], ["O", "4i", 0.2899, 0, 0.4145], ["O", "4i", 0.3484, 0, 0.8946]], "relaxed_in": "r²SCAN", "starting_structure": "a calculated one, made by putting other elements into a structure from the Materials Project or the Crystallography Open Database and relaxing it with the learned potential PET-OMat"}, "ground_state": {"method": "r²SCAN", "program": "our DFT code", "energy_above_hull_meV_per_atom": 17, "magnetic_order": "none"}, "notes_on_the_results": {"notes": ["VASP then ran HSE06 on two of the defect's structures and on the perfect cell, with the atoms held. Those are the states that were stable in r²SCAN or might become so, and the hybrid hasn't tested any other charge. The valence-band top is the perfect cell's highest level, moved by r²SCAN's step from its k-point to the true top, and the gap of 2.2 eV is HSE06's by our DFT code. These values leave out spin–orbit coupling, which widens the ground state's gap by 0.02 eV.", "As the Fermi level rises through the gap, the defect's charge goes from +1 to 0. (+1/0) is shallow: no deeper state of its electron was found, and a hydrogen-like model with a calculated band mass of 0.67 free-electron masses binds it by under 0.01 eV. No negative state was found to be stable in the gap.", "Counting from the valence-band top, the study from r²SCAN's energies, in the same gap, has (+1/0) shallow, under 0.01 eV from the conduction-band bottom by a hydrogen-like model.", "At a charge of +1, it has 1 Ti at 2.03 Å, where O had 1 Ti at 1.90 Å and 2 Pb at 2.27 Å (of which 2 Pb are now 2.49 Å away).", "In HSE06 some of the charge is in a band at a charge of 0, so that state is left out.", "At a charge of −1 the extra electrons spread widely from each of the search's usual starting structures that settled in PBEsol, whose conduction band lies too low. So four distorted starting structures were relaxed again at a k-point where that band lies 0.61 eV higher. None gave a settled structure with those electrons localised in the gap. A DX centre isn't ruled out.", "These further numbers aren't settled. A state at a charge of 0 isn't counted, since some of the charge is in a band. If it is counted, then by HSE06's own states, at +1 and 0, (+1/0) lies 0.09 eV inside the conduction band. The energy of so spread an electron depends on the cell. At its one k-point, the perfect crystal's lowest empty level lies 0.29 eV above the conduction-band bottom, and the electron gains up to 0.15 eV by exchange with itself."], "on_the_method": {"known_error": "Twenty donors' levels were 0.13 eV from measured ones on average, but the eight deeper than 0.1 eV were 0.3 off and the worst 1.2."}}, "run_times": {"this_property": ["Our DFT code, r²SCAN single point (9 atoms, 100 k-points): 9 s on 4 vCPUs (Intel Xeon Platinum 8488C).", "Our DFT code, HSE06 single point with band energies (9 atoms, 144 k-points, bands at 1 k-point): 53 s on 16 vCPUs (AMD EPYC).", "Our DFT code, r²SCAN single point with band energies (9 atoms, 225 k-points, bands at 4 k-points): 12 s on 4 vCPUs (AMD EPYC).", "Our DFT code, r²SCAN DFPT Γ-point phonons, permittivity and Born charges with their ground state (9 atoms, 144 k-points, further k-points of its own for the field's response): 31 s on 16 vCPUs (AMD EPYC).", "pydefect, finite-size charge corrections, 12 runs: 2 to 4 s each on 4 vCPUs, summing to 28 s.", "Its runs, timed or not, include those on the perfect crystal, and the semilocal search for the defect's structures."]}}